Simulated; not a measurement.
{"formula": "BOS", "space_group": "P1", "property": "band gap under pressure", "method": {"name": "r²SCAN+rVV10, from cells of slightly less and more volume with the shape and atoms relaxed, at 0 K", "program": "dft", "known_error": "In our tests of r²SCAN on nine mostly stiff crystals without moments, the gap's dE/d ln V was on average 1.0 eV from the measured one and its dE/dP 7 meV per GPa, though a soft crystal's error per GPa can be many times that."}, "notes": ["Its molecules, chains or layers are only weakly bound to one another, so the modulus, and any slope per GPa, is rough.", "The remaining notes are on the crystal's structure and ground state.", "The gap in r²SCAN+rVV10 is typically 20 to 30% too narrow, by our tests."], "caution": "Some of these results are doubtful; see the notes after them.", "values": {"gap_slope_with_pressure_meV_per_GPa": -328, "gap_slope_with_log_volume_eV": 4.95, "least_direct_gap_slope_with_log_volume_eV": -0.78, "hydrostatic_bulk_modulus_GPa": 15.1}, "structure": {"cell": {"a": 4.813, "b": 4.679, "c": 4.582, "alpha": 97.97, "beta": 90.91, "gamma": 119.95}, "sites": [["B", "1a", 0, 0, 0], ["B", "1a", 0.4852, 0.9869, 0.0097], ["O", "1a", 0.3046, 0.1169, 0.1315], ["O", "1a", 0.7969, 0.1023, 0.1164], ["S", "1a", 0.2837, 0.6458, 0.6926], ["S", "1a", 0.8724, 0.684, 0.6637]], "relaxed_in": "r²SCAN+rVV10", "starting_structure": "a calculated one from the Alexandria database"}, "ground_state": {"method": "r²SCAN+rVV10", "program": "dft", "energy_above_hull_meV_per_atom": 87, "band_gap_eV": 1.33, "magnetic_order": "none"}, "notes_on_the_results": {"notes": ["With 2% less and more volume (steps of 0.02 in ln V), and the shape and atoms relaxed, the pressure changes by +0.32 and −0.28 GPa, which is a bulk modulus of 15.1 GPa. Each 1% of volume changes a by −0.01%, b by 0.66% and c by 0.09%, and the angles too.", "The r²SCAN+rVV10 gap changes by −101 meV when squeezed and by +97 meV when stretched, so dE/d ln V is 4.95 eV and dE/dP is −328.0 meV per GPa.", "The least direct gap changes by +15 meV when squeezed and by −16 meV when stretched, so its dE/d ln V is −0.78 eV and its dE/dP is 51.5 meV per GPa.", "A slope of under 1 eV in the volume is within the method's error, so even its sign is unsure."]}, "run_times": {"this_property": ["r²SCAN+rVV10 relaxation in a fixed cell, 11 runs (6 atoms, 448 k-points): from 9 s (4 steps) to 28 s (6 steps) on 16 vCPUs (Intel Xeon), summing to 3.1 min.", "r²SCAN+rVV10 single point with band energies, 3 runs (6 atoms): from 11 s (5×5×5 k-mesh, bands at 155 k-points) to 11 s (120 k-points, bands at 155 k-points) on 4 vCPUs (Intel Xeon), summing to 33 s.", "Together these used 52 vCPU-minutes."]}}